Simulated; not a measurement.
{"formula": "HfPdZnAl", "space_group": "F-43m", "property": "optical response and colour of a metal", "method": {"name": "r²SCAN", "program": "dft", "known_error": "In our tests on 21 metals, its reflectance near 633 nm missed the measured one by 4 percentage points in the median, but by 19 to 28 in copper, TiN and AuAl₂, and in an earlier test by 38 in VN."}, "notes": ["The spectrum is that of independent particles, without local fields or spin–orbit coupling. The free electrons' damping isn't calculated, but taken as 0.1 eV. The transitions between bands are smeared by 0.1 eV, and their lifetimes, which would smooth peaks and dips, are left out.", "A reflectance is a flat surface's at normal incidence, and the colour is that of its mirror reflection in daylight. They and ε are means over polarisations. The film is free-standing and has that mean ε, and the sunlight is AM1.5G. The sphere is far smaller than the wavelength, and a value for a range is a mean over photon energy. The dip is the lowest clear local minimum from 390 to 750 nm, and its place is only rough.", "The lowest plasmon is taken as the first energy at which ε₁ rises through zero with an ε₂ under 2, or under 5 if that zero is sharp. The strongest peak of energy loss can lie far higher. Over 8 eV ε₁ often grazes zero, so the plasmon can be many eV wide, and another zero could have counted. Its energy hasn't been tested against measurement."], "structure": {"cell": {"a": 6.363}, "sites": [["Hf", "4a", 0, 0, 0], ["Pd", "4c", 0.25, 0.25, 0.25], ["Zn", "4d", 0.75, 0.75, 0.75], ["Al", "4b", 0.5, 0.5, 0.5]], "relaxed_in": "r²SCAN", "starting_structure": "a calculated one from the Alexandria database"}, "values": {"unscreened_plasma_energy_of_free_electrons_eV": 5.4, "lowest_plasmon_eV": 13.9, "interband_onset_eV": 0.75, "reflectance_percent": {"450 nm": 39, "550 nm": 45, "633 nm": 54, "650 nm": 56}, "permittivity_at_633_nm": {"ε1": -3.2, "ε2": 15}, "dip_in_reflectance": {"wavelength_nm": 410, "reflectance_percent": 39}, "interband_ε2": {"0.5 eV": 0.03, "0.75 eV": 1.0, "1 eV": 15, "1.25 eV": 20, "1.5 eV": 31, "2 eV": 14, "3 eV": 11, "5 eV": 12}, "plasmonic_quality_−ε1/ε2_at_633_nm": 0.21, "colour_CIELAB": {"L*": 73, "a*": 6, "b*": 8, "C*": 10}, "sunlight_absorbed_by_an_opaque_piece_percent": 46, "daylight_through_a_10_nm_film_percent": 34, "absorption_of_a_small_sphere_in_water_um2_per_um3": {"400 to 700 nm": 17, "700 to 1350 nm": 5.0}, "mean_interband_ε2_from_800_to_2500_nm": 13}, "ground_state": {"method": "r²SCAN", "program": "dft", "energy_above_hull_meV_per_atom": 79, "magnetic_order": "none"}, "notes_on_the_results": {"notes": ["The mean ε₁ first rises through zero at 0.89 eV, but with an ε₂ of 11 that is too damped to count as a plasmon. The lowest zero that is sharp, or has little loss, is the plasmon at 13.90 eV.", "Up to 8 eV, the mean ε₂ of the transitions between bands has local peaks of 33 at 1.6 eV, 17 at 4.2 eV and 16 at 5.5 eV. It first reaches 1 at 0.75 eV. A clear window, in which it stays under 1 just above the plasmon, is looked for only where the plasmon lies under 5 eV.", "Between 0.5 and 5 eV, a small sphere of it in water absorbs with its most prominent peak at 0.85 eV, where its cross-section for each volume is 10 μm² per μm³ and ε is −5.0 + 8.8i. By 5 eV that cross-section has risen further, to 43. The sphere's plasmon needs ε₁ near −3.5 and a small ε₂."]}, "run_times": {"this_property": ["r²SCAN single point with independent-particle optics (4 atoms, 1,024 k-points, 61 bands, k·p interpolation between the k-points): 17 s on 4 vCPUs (AMD EPYC)."]}}